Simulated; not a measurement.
{"formula": "Mg2SiSe4", "space_group": "I-42m", "property": "orbital make-up of the electronic states", "method": {"name": "r²SCAN+rVV10, with Löwdin's projections of the states", "program": "our DFT code", "known_error": "In our tests on 61 crystals, our DFT code and VASP agreed within 0.05 eV on a centre and 1 point on a share nine times in ten, but another choice of orbitals often changes a share by 10 to 60% of itself, and typically moves a centre by 0.1 eV, or by 0.3 for an early metal's d and 0.7 for a metal's p."}, "notes": ["Our DFT code projects the states on free atoms' orbitals, made orthogonal by Löwdin's method, and our own script averages over energy, so counts and shares are approximate.", "A shell's centre is the mean energy of the middle 80% of its filled states, over all its element's atoms, and its marks are the means around their 10% and 90% points. Its count includes its share of the bonds, so a formally empty shell has one too.", "Energies are from the valence-band top, and states are counted down to −17 eV. A shell may have gaps between its marks, so its centre is a mean and needn't be a level. Weight in a distant band can pull a mark far out, and the centre too.", "The shares of the highest filled and the lowest empty state are means over any states that are degenerate with them. Those within 0.3 eV can differ, since a flatter band nearby can outweigh that state.", "These states are calculated without spin–orbit coupling, which would split Se 4p.", "The remaining notes are on the crystal's structure and ground state.", "The gap in r²SCAN+rVV10 is typically 20 to 30% too narrow, by our tests."], "caution": "Some of these results are doubtful; see the notes after them.", "structure": {"cell": {"a": 6.131, "c": 9.887}, "sites": [["Mg", "4d", 0, 0.5, 0.25], ["Si", "2a", 0, 0, 0], ["Se", "8i", 0.2298, 0.2298, 0.1111]], "relaxed_in": "r²SCAN+rVV10", "starting_structure": "a calculated one from the Alexandria database"}, "values": {"filled_shells": {"Si 3p": {"electrons_per_atom": 2.3, "centre_eV": null, "lower_mark_eV": null, "upper_mark_eV": -2.4}, "Se 4p": {"electrons_per_atom": 4.9, "centre_eV": -1.81, "lower_mark_eV": -4.3, "upper_mark_eV": -0.4}}, "shares_within_0.3_eV_of_the_valence_band_top_percent": {"Se 4p": 97, "the rest": 3}, "shares_within_0.3_eV_of_the_conduction_band_bottom_percent": {"Se 4p": 38, "Si 3p": 5, "the rest": 57}, "shares_of_the_highest_filled_state_percent": {"Se 4p": 98, "the rest": 1}, "shares_of_the_lowest_empty_state_percent": {"Se 4p": 43, "the rest": 57}}, "ground_state": {"method": "r²SCAN+rVV10", "program": "our DFT code", "energy_above_hull_meV_per_atom": 53, "magnetic_order": "none"}, "notes_on_the_results": {"notes": ["Part of Si 3p lies far down, among the s bands, which pull its lower mark down to −12.2 eV, and can pull its centre too, which comes out at −5.63 eV, so neither is given as a value.", "The rest of the states lies in shells that aren't named, such as most elements' outer s, or in no orbital, as between the atoms. At the conduction-band bottom it is so large that the named shells are a poor description. Most metals' empty p shells aren't projected on, so their neighbours' counts and shares take in part of that weight.", "The remaining notes are on the crystal's structure and ground state.", "The crystal lies 53 meV per atom above another structure of this formula, one from the Materials Project in space group Pnma."]}, "run_times": {"this_property": ["Our DFT code, r²SCAN+rVV10 single point with density of states (7 atoms, 5×5×5 k-mesh, 11×11×11 k-mesh for the density of states): 19 s on 16 vCPUs (Intel Xeon)."]}}